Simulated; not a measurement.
{"series": "Capture at the levels of Be_Si–Mg_Si in 4H-SiC", "what_changes": "the charge", "about": "These values are gathered from the members' own records, and the series may have further members that aren't given here. A pair of members is compared in the methods that have both. The methods disagree on it if two put it in opposite orders, each by more than any stated margin, and it's otherwise too close to tell if one is within that margin. Signs are counted likewise. A percentage is null where the mean size is within the margin. Agreement between methods doesn't show that they're right.", "quantities": [{"quantity": "the level above the valence band, in eV", "methods_and_checks": ["DFT, in supercells of 120 to 224 sites, with the screened hybrid HSE06, r²SCAN with 1/ε∞ of exact exchange (DD-r²SCAN), the middle-range hybrid HISS and plain r²SCAN. Each has its own band edges and its own curves, along the line between the two charges' minima. A small v is a vacancy. HSE06's levels passed their lab check, missing 55 measured ones, mostly in Si, Ge and GaN, by 0.13 eV on average (10% of the gap), while HISS's and r²SCAN's failed it. HSE06's differences within a host missed by 0.14 eV, nearly their own mean size, its only three in oxides were about 0.4 eV too shallow, and no gate oxide or silicon nitride was checked."], "members": [{"member": "(0/-1)", "note": "It lies on the hexagonal site of Si and the hexagonal site of Si. Its own record has further notes.", "HSE06": 0.72, "DD-r²SCAN": 0.86, "HISS": 0.93, "r²SCAN": 0.43}, {"member": "(-1/-2)", "note": "It lies on the hexagonal site of Si and the hexagonal site of Si. Its own record has further notes.", "HSE06": 1.13, "DD-r²SCAN": 1.29, "HISS": 1.39, "r²SCAN": 0.85}, {"member": "(-2/-3)", "note": "It lies on the quasi-cubic site of Si and the quasi-cubic site of Si. Its own record has further notes.", "HSE06": 1.55, "DD-r²SCAN": 1.65, "HISS": 1.63, "r²SCAN": 1.24}], "agreement": {"margin": 0.03, "all methods": {"on_each_member's_sign": {"disagree": 0}, "on_each_pair's_order": {"disagree": 0}}, "DD-r²SCAN against HSE06": {"on_each_member's_sign": {"disagree": 0}, "on_each_pair's_order": {"disagree": 0}, "mean_difference": 0.133, "mean_absolute_difference_as_percent_of_the_mean_size": 11.8, "mean_absolute_difference_in_changes_between_members_as_percent_of_their_mean_size": 7.2}, "HISS against HSE06": {"on_each_member's_sign": {"disagree": 0}, "on_each_pair's_order": {"disagree": 0}, "mean_difference": 0.183, "mean_absolute_difference_as_percent_of_the_mean_size": 16.2, "mean_absolute_difference_in_changes_between_members_as_percent_of_their_mean_size": 21.7}, "r²SCAN against HSE06": {"on_each_member's_sign": {"disagree": 0}, "on_each_pair's_order": {"disagree": 0}, "mean_difference": -0.293, "mean_absolute_difference_as_percent_of_the_mean_size": 25.9, "mean_absolute_difference_in_changes_between_members_as_percent_of_their_mean_size": 3.6}}}, {"quantity": "the mean of the two charges' relaxation energies, in eV", "methods_and_checks": ["DFT, in supercells of 120 to 224 sites, with the screened hybrid HSE06, r²SCAN with 1/ε∞ of exact exchange (DD-r²SCAN), the middle-range hybrid HISS and plain r²SCAN. Each has its own band edges and its own curves, along the line between the two charges' minima. A small v is a vacancy. These missed their lab check: 20 in HSE06, mostly in GaN, were too large by 0.17 eV on average (53% of their mean), as an offset and not a factor, though changes within a host were good to 28%."], "members": [{"member": "(0/-1)", "note": "It lies on the hexagonal site of Si and the hexagonal site of Si. Its own record has further notes.", "HSE06": 0.31, "HISS": 0.42, "r²SCAN": 0.21}, {"member": "(-1/-2)", "note": "It lies on the hexagonal site of Si and the hexagonal site of Si. Its own record has further notes.", "HSE06": 0.38, "DD-r²SCAN": 0.39, "HISS": 0.48}, {"member": "(-2/-3)", "note": "It lies on the quasi-cubic site of Si and the quasi-cubic site of Si. Its own record has further notes.", "HSE06": 0.51, "DD-r²SCAN": 0.44, "HISS": 0.77, "r²SCAN": 0.27}]}, {"quantity": "the classical barrier to capturing an electron, in eV, where the level is in the gap and the curves give one under 2.5", "methods_and_checks": ["DFT, in supercells of 120 to 224 sites, with the screened hybrid HSE06, r²SCAN with 1/ε∞ of exact exchange (DD-r²SCAN), the middle-range hybrid HISS and plain r²SCAN. Each has its own band edges and its own curves, along the line between the two charges' minima. A small v is a vacancy. These missed their lab check: half of 16 in HSE06 were 0.12 to 2.3 eV where the measured activation energy is under 0.09, so a high one doesn't show that the real capture is slow."], "members": [{"member": "(0/-1)", "note": "It lies on the hexagonal site of Si and the hexagonal site of Si. Its own record has further notes. HSE06's is over 2.5."}, {"member": "(-1/-2)", "note": "It lies on the hexagonal site of Si and the hexagonal site of Si. Its own record has further notes. HSE06's is 1.5 to 2.5, by where the extension begins. DD-r²SCAN's, HISS's and r²SCAN's rest on an extended curve. In HSE06 the range of the electron's barrier includes an extension from a point at which two orbitals seem to mix, which tends to be too high."}, {"member": "(-2/-3)", "note": "It lies on the quasi-cubic site of Si and the quasi-cubic site of Si. Its own record has further notes."}]}, {"quantity": "the classical barrier to capturing a hole, in eV, where the level is in the gap and the curves give one under 2.5", "methods_and_checks": ["DFT, in supercells of 120 to 224 sites, with the screened hybrid HSE06, r²SCAN with 1/ε∞ of exact exchange (DD-r²SCAN), the middle-range hybrid HISS and plain r²SCAN. Each has its own band edges and its own curves, along the line between the two charges' minima. A small v is a vacancy. These missed their lab check: half of 16 in HSE06 were 0.12 to 2.3 eV where the measured activation energy is under 0.09, so a high one doesn't show that the real capture is slow."], "members": [{"member": "(0/-1)", "note": "It lies on the hexagonal site of Si and the hexagonal site of Si. Its own record has further notes. HSE06's and r²SCAN's rest on an extended curve.", "r²SCAN": 0.07}, {"member": "(-1/-2)", "note": "It lies on the hexagonal site of Si and the hexagonal site of Si. Its own record has further notes. HSE06's, DD-r²SCAN's and HISS's rest on an extended curve."}, {"member": "(-2/-3)", "note": "It lies on the quasi-cubic site of Si and the quasi-cubic site of Si. Its own record has further notes. HSE06's is not found, as the level stops moving. DD-r²SCAN's rests on an extended curve."}]}]}